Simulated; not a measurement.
{"formula": "SrBr2·H2O", "space_group": "Pnma", "property": "phonon spectrum", "method": {"name": "harmonic phonons by finite displacements in r²SCAN", "program": "The DFT code for the forces and phonopy 4.13 for the interpolation, with our own scripts for the force constants and sums", "known_error": "In our tests of r²SCAN on insulators without moments, the highest optical frequency at Γ, without any longitudinal shift, was typically 1.3% from the measured one (91 crystals) and the entropy at 298 K 1.2% (62), with nine in ten within about 6 and 4%, but one soft polar mode was 30% too low."}, "notes": ["The force constants are from frozen waves at 8 distinct wavevectors, on a superlattice that is at least 8 Å across.", "The LO–TO splitting is from Born charges and ε∞ found by perturbation theory with r²SCAN.", "The optical frequencies at Γ are without the shift of the longitudinal modes.", "On a superlattice under 10 Å across the displacements may be off by 5% or more, since it has few of the long waves on which they rest.", "The sums over the modes are given whether or not the crystal survives to each temperature, and leave out anharmonicity and thermal expansion.", "An instability between the calculated wavevectors could be missed, as could a weak one to a uniform strain.", "The Debye temperature is that of a Debye spectrum with the same mean frequency, and can lie far from the usual one, which rests on the sound waves.", "The dispersion's lines are in the reciprocal axes of the conventional cell, and run from Γ up to the wave that doubles the primitive cell. A point with * is interpolated, which is least sure for the lowest branches, and can make a real mode imaginary. At ζ = 0 the longitudinal modes have their shift for that direction. On a superlattice under 10 Å across, a low mode with * can be off by half or more, as one was in our test of HfVGe.", "Wavevectors q are in the reciprocal axes of the conventional cell.", "The remaining notes are on the crystal's structure and ground state.", "The gap in r²SCAN is typically 20 to 30% too narrow, by our tests."], "structure": {"cell": {"a": 11.464, "b": 4.31, "c": 9.227}, "sites": [["Sr", "4c", 0.19, 0.25, 0.1141], ["O", "4c", 0.1745, 0.25, 0.6127], ["H", "4c", 0.1188, 0.25, 0.6922], ["H", "4c", 0.126, 0.25, 0.5264], ["Br", "4c", 0.3847, 0.25, 0.848], ["Br", "4c", 0.3985, 0.25, 0.3848]], "relaxed_in": "r²SCAN", "starting_structure": "a calculated one from the Materials Project"}, "values": {"has_imaginary_modes": false, "highest_frequency_cm-1": 3698, "optical_frequencies_at_gamma_cm-1": [34, 39, 42, 45, 55, 59, 60, 66, 68, 69, 75, 75, 76, 82, 83, 84, 88, 90, 91, 97, 98, 102, 103, 106, 108, 110, 119, 119, 120, 122, 123, 124, 131, 163, 171, 176, 183, 212, 213, 213, 214, 246, 247, 250, 252, 356, 364, 384, 404, 456, 458, 462, 465, 551, 552, 556, 556, 1600, 1603, 1605, 1618, 3628, 3630, 3631, 3633, 3686, 3686, 3688, 3690], "highest_longitudinal_frequency_at_gamma_cm-1": 3698, "frequencies_at_zone_boundary_cm-1": {"q = (1/2, 0, 0)": [23, 23, 27, 27, 39, 39, 46, 46, 60, 60, 64, 64, 68, 68, 74, 74, 84, 84, 87, 87, 94, 94, 104, 104, 105, 105, 109, 109, 112, 112, 121, 121, 122, 122, 144, 144, 165, 165, 180, 180, 212, 212, 214, 214, 247, 247, 252, 252, 359, 359, 395, 395, 456, 456, 464, 464, 551, 551, 556, 556, 1601, 1601, 1619, 1619, 3629, 3629, 3634, 3634, 3686, 3686, 3689, 3689], "q = (0, 0, 1/2)": [30, 30, 36, 36, 49, 49, 52, 52, 61, 61, 63, 63, 71, 71, 79, 79, 84, 84, 86, 86, 90, 90, 97, 97, 101, 101, 102, 102, 113, 113, 116, 116, 121, 121, 134, 134, 175, 175, 192, 192, 212, 212, 213, 213, 248, 248, 249, 249, 375, 375, 407, 407, 456, 456, 462, 462, 551, 551, 556, 556, 1600, 1600, 1611, 1611, 3630, 3630, 3631, 3631, 3686, 3686, 3695, 3695], "q = (1/2, 0, 1/2)": [38, 38, 40, 40, 41, 41, 50, 50, 55, 55, 69, 69, 70, 70, 81, 81, 82, 82, 89, 89, 90, 90, 98, 98, 100, 100, 102, 102, 115, 115, 116, 116, 120, 120, 136, 136, 183, 183, 183, 183, 212, 212, 213, 213, 247, 247, 250, 250, 381, 381, 391, 391, 457, 457, 463, 463, 551, 551, 556, 556, 1602, 1602, 1612, 1612, 3630, 3630, 3631, 3631, 3687, 3687, 3694, 3694], "q = (0, 1/2, 0)": [47, 47, 51, 51, 60, 60, 63, 63, 66, 66, 78, 78, 81, 81, 84, 84, 88, 88, 92, 92, 93, 93, 95, 95, 104, 104, 105, 105, 107, 107, 116, 116, 129, 129, 135, 135, 152, 152, 156, 156, 218, 218, 219, 219, 244, 244, 245, 245, 357, 357, 360, 360, 511, 511, 513, 513, 616, 616, 616, 616, 1598, 1598, 1603, 1603, 3626, 3626, 3627, 3627, 3681, 3681, 3681, 3681], "q = (0, 1/2, 1/2)": [49, 49, 49, 49, 60, 60, 62, 62, 70, 70, 74, 74, 82, 82, 82, 82, 88, 88, 88, 88, 98, 98, 99, 99, 103, 103, 108, 108, 110, 110, 114, 114, 128, 128, 133, 133, 152, 152, 154, 154, 217, 217, 219, 219, 244, 244, 245, 245, 358, 358, 361, 361, 515, 515, 517, 517, 611, 611, 612, 612, 1598, 1598, 1602, 1602, 3626, 3626, 3627, 3627, 3681, 3681, 3681, 3681], "q = (1/2, 1/2, 0)": [50, 50, 50, 50, 60, 60, 60, 60, 74, 74, 74, 74, 81, 81, 81, 81, 87, 87, 87, 87, 95, 95, 95, 95, 106, 106, 106, 106, 112, 112, 112, 112, 131, 131, 131, 131, 154, 154, 154, 154, 219, 219, 219, 219, 245, 245, 245, 245, 359, 359, 359, 359, 511, 511, 511, 511, 616, 616, 616, 616, 1600, 1600, 1600, 1600, 3627, 3627, 3627, 3627, 3681, 3681, 3681, 3681], "q = (1/2, 1/2, 1/2)": [50, 50, 50, 50, 60, 60, 60, 60, 72, 72, 72, 72, 83, 83, 83, 83, 89, 89, 89, 89, 96, 96, 96, 96, 106, 106, 106, 106, 113, 113, 113, 113, 130, 130, 130, 130, 153, 153, 153, 153, 218, 218, 218, 218, 244, 244, 244, 244, 359, 359, 359, 359, 516, 516, 516, 516, 611, 611, 611, 611, 1600, 1600, 1600, 1600, 3626, 3626, 3626, 3626, 3681, 3681, 3681, 3681]}, "dispersion_cm-1": {"(ζ, 0, 0)": {"ζ = 0": [0, 0, 0, 34, 42, 43, 45, 55, 59, 60, 66, 68, 69, 75, 75, 76, 83, 84, 86, 88, 91, 97, 98, 102, 103, 106, 108, 109, 110, 119, 119, 120, 122, 124, 131, 152, 163, 171, 176, 183, 212, 213, 213, 214, 246, 247, 252, 252, 356, 364, 385, 404, 455, 458, 462, 465, 551, 552, 556, 556, 1600, 1603, 1618, 1619, 3628, 3630, 3633, 3635, 3686, 3686, 3688, 3690], "ζ = 1/4*": [12, 14, 24, 31, 37, 41, 42, 57, 60, 61, 64, 65, 67, 70, 74, 75, 83, 84, 87, 87, 92, 96, 101, 103, 104, 106, 108, 109, 111, 116, 120, 120, 122, 124, 136, 150, 163, 169, 178, 182, 212, 212, 213, 214, 247, 247, 252, 252, 357, 362, 388, 401, 456, 457, 463, 465, 551, 552, 556, 556, 1600, 1603, 1619, 1619, 3629, 3630, 3633, 3635, 3686, 3686, 3689, 3690], "ζ = 1/2": [23, 23, 27, 27, 39, 39, 46, 46, 60, 60, 64, 64, 68, 68, 74, 74, 84, 84, 87, 87, 94, 94, 104, 104, 105, 105, 109, 109, 112, 112, 121, 121, 122, 122, 144, 144, 165, 165, 180, 180, 212, 212, 214, 214, 247, 247, 252, 252, 359, 359, 395, 395, 456, 456, 464, 464, 551, 551, 556, 556, 1601, 1601, 1619, 1619, 3629, 3629, 3634, 3634, 3686, 3686, 3689, 3689]}, "(0, ζ, 0)": {"ζ = 0": [0, 0, 0, 34, 39, 42, 45, 55, 59, 60, 66, 68, 69, 75, 75, 76, 82, 83, 84, 88, 90, 91, 97, 98, 103, 106, 108, 110, 119, 119, 120, 122, 123, 124, 131, 152, 163, 171, 176, 183, 213, 213, 214, 214, 246, 247, 250, 252, 356, 364, 384, 404, 458, 459, 462, 465, 552, 556, 556, 643, 1600, 1603, 1605, 1618, 3628, 3630, 3631, 3633, 3686, 3686, 3688, 3690], "ζ = 1/4*": [30, 37, 39, 46, 48, 54, 59, 62, 63, 67, 72, 75, 75, 77, 81, 82, 84, 86, 86, 90, 95, 96, 98, 101, 105, 105, 106, 108, 111, 112, 113, 114, 118, 121, 127, 149, 157, 163, 164, 173, 215, 216, 218, 221, 245, 246, 246, 246, 355, 360, 368, 381, 485, 488, 490, 491, 581, 590, 591, 637, 1598, 1601, 1602, 1611, 3627, 3628, 3629, 3630, 3683, 3683, 3685, 3685], "ζ = 1/2": [47, 47, 51, 51, 60, 60, 63, 63, 66, 66, 78, 78, 81, 81, 84, 84, 88, 88, 92, 92, 93, 93, 95, 95, 104, 104, 105, 105, 107, 107, 116, 116, 129, 129, 135, 135, 152, 152, 156, 156, 218, 218, 219, 219, 244, 244, 245, 245, 357, 357, 360, 360, 511, 511, 513, 513, 616, 616, 616, 616, 1598, 1598, 1603, 1603, 3626, 3626, 3627, 3627, 3681, 3681, 3681, 3681]}, "(0, 0, ζ)": {"ζ = 0": [0, 0, 0, 34, 39, 42, 45, 56, 59, 60, 66, 68, 71, 75, 75, 76, 82, 83, 84, 88, 90, 91, 97, 98, 102, 103, 106, 108, 110, 119, 120, 122, 123, 124, 131, 136, 171, 176, 183, 198, 212, 213, 213, 214, 246, 247, 250, 252, 364, 384, 404, 408, 455, 458, 462, 465, 551, 552, 556, 556, 1600, 1603, 1605, 1618, 3628, 3630, 3631, 3633, 3686, 3686, 3690, 3698], "ζ = 1/4*": [16, 18, 30, 41, 44, 45, 51, 52, 52, 61, 61, 69, 72, 76, 77, 79, 81, 82, 85, 87, 93, 93, 93, 99, 101, 102, 104, 105, 111, 115, 118, 122, 122, 122, 132, 135, 173, 175, 186, 196, 212, 213, 213, 214, 247, 247, 250, 251, 367, 381, 405, 408, 456, 457, 462, 464, 551, 552, 556, 556, 1600, 1602, 1607, 1616, 3629, 3630, 3631, 3632, 3686, 3686, 3691, 3697], "ζ = 1/2": [30, 30, 36, 36, 49, 49, 52, 52, 61, 61, 63, 63, 71, 71, 79, 79, 84, 84, 86, 86, 90, 90, 97, 97, 101, 101, 102, 102, 113, 113, 116, 116, 121, 121, 134, 134, 175, 175, 192, 192, 212, 212, 213, 213, 248, 248, 249, 249, 375, 375, 407, 407, 456, 456, 462, 462, 551, 551, 556, 556, 1600, 1600, 1611, 1611, 3630, 3630, 3631, 3631, 3686, 3686, 3695, 3695]}}, "density_of_states": {"bin_width_cm-1": 200, "percent_of_modes": [56, 17, 9, 2, 0, 0, 0, 2, 4, 0, 0, 0, 0, 0, 0, 0, 0, 0, 11]}, "mean_frequency_cm-1": 654, "mean_frequency_by_element_cm-1": {"Sr": 98, "O": 394, "H": 1625, "Br": 89}, "debye_temperature_of_the_mean_frequency_K": 1254, "widest_gap_cm-1": 2007, "branch_groups": [{"branches": 40, "range_cm-1": [0, 198], "kinetic_energy_percent": {"Br": 59, "Sr": 28}}, {"branches": 4, "range_cm-1": [212, 221], "kinetic_energy_percent": {"O": 76, "Sr": 12}}, {"branches": 4, "range_cm-1": [244, 252], "kinetic_energy_percent": {"O": 79, "H": 10}}, {"branches": 4, "range_cm-1": [355, 408], "kinetic_energy_percent": {"H": 66, "O": 32}}, {"branches": 4, "range_cm-1": [455, 517], "kinetic_energy_percent": {"H": 99}}, {"branches": 4, "range_cm-1": [551, 643], "kinetic_energy_percent": {"H": 88, "O": 12}}, {"branches": 4, "range_cm-1": [1597, 1619], "kinetic_energy_percent": {"H": 93}}, {"branches": 4, "range_cm-1": [3626, 3635], "kinetic_energy_percent": {"H": 96}}, {"branches": 4, "range_cm-1": [3681, 3698], "kinetic_energy_percent": {"H": 93}}], "zero_point_energy_meV_per_atom": 121.6, "vibrational_free_energy_meV_per_atom": {"50 K": 121, "100 K": 116, "200 K": 97, "298 K": 70, "600 K": -49, "1000 K": -256}, "vibrational_entropy_J_per_K_mol_atoms": {"50 K": 5.0, "100 K": 12.4, "200 K": 23.1, "298 K": 30.3, "600 K": 44.1, "1000 K": 55.0}, "isochoric_heat_capacity_J_per_K_mol_atoms": {"50 K": 8.1, "100 K": 13.2, "200 K": 17.2, "298 K": 18.8, "600 K": 20.7, "1000 K": 21.9}, "isochoric_specific_heat_at_298_K_J_per_g_K": 0.425, "mean_on_site_force_constant_N_per_m": {"Sr": 67, "O": 582, "H": 280, "Br": 43}, "rms_displacement_along_one_axis_at_298_K_Å": {"Sr": 0.142, "O": 0.143, "H": 0.269, "Br": 0.136}, "rms_displacement_along_one_axis_at_0_K_Å": {"Sr": 0.051, "O": 0.073, "H": 0.174, "Br": 0.052}, "rms_displacement_by_axis_at_298_K_Å": {"Sr": {"a": 0.162, "b": 0.108, "c": 0.149}, "O": {"a": 0.136, "b": 0.149, "c": 0.144}, "H": {"a": 0.265, "b": 0.27, "c": 0.271}, "Br": {"a": 0.134, "b": 0.136, "c": 0.139}}}, "measured": ["Measured: heat capacity 28.9 cal/(mol K) for SrBr2(H2O)1 (276 to 370 K, mean over temperature range).", "Measured: heat capacity 28.9 cal/(mol K) for SrBr2(H2O)1 (277 to 370 K).", "Measured: standard entropy 180 J/(mol K) for SrBr2(H2O)1 (298 K)."], "ground_state": {"method": "r²SCAN", "program": "dft", "energy_above_hull_meV_per_atom": 0, "magnetic_order": "none"}, "notes_on_the_results": {"notes": ["The zone's boundary is listed only where a wave doubles the cell. The softest mode there has 58% of its kinetic energy on Br and 35% on Sr, and moves the atoms mostly along c. H moves furthest."]}, "run_times": {"this_property": ["r²SCAN single point (24 atoms, 32 k-points): 22 s on 4 vCPUs (AMD EPYC).", "r²SCAN single point, 98 runs: from 8 s (24 atoms, 32 k-points) to 22 s (48 atoms, 16 k-points) on 16 vCPUs (AMD EPYC), summing to 26 min.", "r²SCAN DFPT permittivity and Born charges with their ground state (24 atoms, 24 k-points, further k-points of its own for the field's response): 17 s on 16 vCPUs (AMD EPYC).", "phonopy, phonon spectrum and thermal properties from given force constants (24 atoms): 3 s on 4 vCPUs (AMD EPYC).", "phonopy, phonon density of states from given force constants (24 atoms): 2 s on 4 vCPUs (AMD EPYC).", "phonopy, phonon dispersion from given force constants (24 atoms): 1 s on 4 vCPUs (AMD EPYC).", "Together these used 7.0 vCPU-hours."]}}